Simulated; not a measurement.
{"material": "amorphous Al₆₃Y₃₇ oxide", "nominal_atomic_percent": {"Al": 25.2, "O": 60.0, "Y": 14.8}, "how_its_cells_were_made": "The learned potential PET-MAD-S 1.6 cooled 6 melts of about 100 atoms (starting temperature 3500 to 4100 K) at 77 to 91 K/ps, with its pressure corrected to DFT's, to 45% of their starting temperature, and then to 300 K in a few ps. VASP, in r²SCAN+rVV10 without spin, then relaxed each glass's atoms and volume at 0 K. Springs kept the hot anions from pairing. So fast a quench leaves more disorder than a real glass has, and the composition may really crystallise or unmix.", "cells": 6, "density": {"method": "The volume that VASP's r²SCAN+rVV10 gave after the learned potential's quench.", "known_error": "It was 4% from the measured density (root mean square) in 45 oxide glasses and dense films.", "g_per_cm3": 4.01}, "thermal_conductivity": {"method": "Calculated by the harmonic theory of Allen and Feldman, in r²SCAN+rVV10 without spin, by our plane-wave PAW DFT code. That relaxed each cell's atoms again at its volume, to 0.003 eV/Å, and found its force constants by perturbation theory, at 500 eV and Γ. They were interpolated to 4×4×4 wavevectors, with the long-ranged forces of the Born charges. A mode's diffusivity sums its couplings to the others by the heat flux, and we gave that sum's delta function a Gaussian's standard deviation of 1.3 meV, which is four spacings of the lower half of the modes. The modes have Bose–Einstein statistics, and the structure is frozen at every temperature. Anharmonicity, the long free paths of sound waves, any electrons' heat and a film's interfaces are left out.", "known_error": "It usually reads low, and it failed its check on films. For about 55 bulk oxide glasses at room temperature, it gave a median 0.8 of the measured value, and 0.65 to 1.1 for eight in ten. About a quarter of those were measured as diffusivities, which we multiplied by our own heat capacities. For 19 oxide and nitride films the median was 0.8 too, but that range was 0.5 to 1.6, and it predicted the changes between one laboratory's films no better than assuming none. In–Zn and In–Ga–Zn oxides read 0.45 to 0.75, and no oxide of Hf or Zr could be checked. Other temperatures are nearly unchecked, and the cold values can be much lower still, as Si₃N₄'s was at 100 K.", "numerical_tests": "In tests on three to fourteen oxide cells each, other k-points, a higher cutoff or HSE06 moved the value at 300 K by under 2%. Twice the atoms moved Al₂O₃'s by 2%, and SiO₂'s by −1 ± 8%. VASP's force constants, with our own sum, agreed within 3% in two cells.", "cautions": ["Some of these results are doubtful; see the notes after them."], "at_300_k_w_per_m_k": 1.04, "its_standard_error_over_the_cells": 0.02, "by_cell_at_300_k_w_per_m_k": {"1": 1.1, "2": 1.03, "3": 1.01, "4": 0.989, "5": 1.09, "6": 1.01}, "thermal_diffusivity_at_300_k_mm2_per_s": 0.437, "by_temperature_w_per_m_k": {"100 K": 0.469, "150 K": 0.682, "200 K": 0.839, "250 K": 0.953, "300 K": 1.04, "400 K": 1.14, "500 K": 1.2, "600 K": 1.24}, "notes_on_the_results": {"cautions": ["In cells 2 and 4, some interpolated modes away from Γ are imaginary, and are left out."]}}, "minimum_thermal_conductivity": {"method": "Cahill and Pohl's formula, for comparison, with the speeds of sound from Voigt's averages of VASP's r²SCAN+rVV10 elastic constants. For those a learned potential proposed how the ions follow a strain.", "known_error": "For about 75 oxides and nitrides, the value at 300 K was a median 1.0 times the measured one, and 0.7 to 1.6 for eight in ten. Such cells' Young's moduli average about a fifth under the measured ones, so the speeds are probably a tenth low.", "longitudinal_and_transverse_speeds_km_per_s": [6.52, 3.53], "at_300_k_w_per_m_k": 1.2, "at_high_temperature_w_per_m_k": 1.4}, "thermodynamics": {"method": "Our harmonic sums over the same r²SCAN+rVV10 modes of our DFT code, at constant volume.", "known_error": "They weren't checked against measurements. They leave out anharmonicity, expansion, the glass transition and the configurational entropy.", "heat_capacity_j_per_g_k": {"100 K": 0.208, "150 K": 0.336, "200 K": 0.443, "250 K": 0.527, "300 K": 0.591, "400 K": 0.676, "500 K": 0.727, "600 K": 0.758}, "vibrational_entropy_at_300_k_j_per_k_and_mole_of_atoms": 16.4, "zero_point_energy_mev_per_atom": 79.3}, "vibrations": {"method": "Our sums over the same harmonic r²SCAN+rVV10 modes and Allen–Feldman diffusivities of our DFT code, with the cells pooled. A participation ratio is 1 where all atoms share a mode's energy equally.", "known_error": "They weren't checked against measurements. In four cells of various glasses, VASP's wavenumbers agreed within about 5 cm⁻¹ (root mean square). So small a cell describes the lowest band poorly, and overstates a localised mode's participation ratio.", "columns": ["per cent of the modes", "their mean diffusivity in mm²/s", "per cent of the conductivity at 300 K", "their mean participation ratio at Γ", "per cent of the infrared intensity at Γ, by the Born charges of every cell"], "by_wavenumber_per_cm": {"0 to 100": [5.1, 0.838, 13.8, 0.2, 1.0], "100 to 200": [15.2, 0.552, 26.2, 0.33, 4.9], "200 to 300": [15.5, 0.46, 20.7, 0.46, 9.6], "300 to 400": [14.9, 0.39, 15.1, 0.45, 12.7], "400 to 500": [13.1, 0.349, 10.3, 0.4, 16.4], "500 to 600": [10.4, 0.315, 6.2, 0.35, 15.6], "600 to 700": [9.3, 0.268, 3.9, 0.29, 14.4], "700 to 800": [8.7, 0.218, 2.3, 0.22, 14.3], "800 to 900": [6.2, 0.227, 1.4, 0.16, 9.0], "900 to 1000": [1.4, 0.158, 0.2, 0.06, 1.8], "1000 to 1100": [0.2, 0.017, 0.0, 0.02, 0.4]}}, "dielectric_response": {"method": "Perturbation theory in r²SCAN+rVV10 by our DFT code, on a shifted 2×2×2 mesh, with the ions' part from the harmonic modes at Γ. One soft mode can dominate that part in a cell, so these are medians over every cell.", "known_error": "These weren't themselves checked against measurements. In 356 oxide cells both constants were a median 2% above those of a method in VASP, whose static constant erred by about 25% against measured oxides. That one was 1.6 to 1.8 times too high for five of nine films with much La or Zr, and only 0.4 to 0.6 of the four highest measured constants, those of Nb₂O₅, SrTa₂O₆, LaLuO₃ and a bismuth borate.", "electronic_dielectric_constant": 3.24, "static_dielectric_constant": 12.8, "mean_born_charges_e": {"Al": 2.73, "O": -2.05, "Y": 3.64}}, "run_times": ["r²SCAN+rVV10 relaxation, perturbation theory with a field and Allen–Feldman sums in our DFT code, 6 runs (100 atoms): 401 to 517 s each on 16 vCPUs (AMD EPYC)."]}